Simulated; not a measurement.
{"formula": "Bi(HSeO3)(SeO3)", "space_group": "Cmc2_1", "property": "Bader charges", "method": {"name": "r²SCAN+rVV10, with Bader's analysis of the density", "program": "our DFT code", "known_error": "In our tests on over 100 crystals, our DFT code's and VASP's mean charges of an element differed by 0.01 e in the median, and by about 0.3 e at most, in perchlorates, where our DFT code's match a calculation with all the electrons."}, "notes": ["Sites are numbered by element in the order of the structure's list, and are given only where an element's atoms differ by 0.05 e or more.", "A Bader charge is not an oxidation state: in a salt it's usually smaller, and in an alloy it also counts how the atoms share the space.", "Our own script averages the atoms' charges, and gives any maximum of the density on a bond between two like atoms of a non-metal or metalloid to those atoms.", "The values leave out spin–orbit coupling.", "The remaining notes are on the crystal's structure and ground state.", "Without spin–orbit coupling, a wide gap in r²SCAN+rVV10 of an oxide of Bi is typically within about 10% of the measured edge of absorption.", "With spin–orbit coupling a gap in r²SCAN+rVV10 is usually too narrow, so it needn't be nearer the real one than the gap without."], "caution": "The crystal's structure or ground state is in some doubt; see the notes after the results.", "structure": {"cell": {"a": 5.704, "b": 6.706, "c": 17.17}, "sites": [["Bi", "4a", 0, -0.0634, 0], ["H", "4a", 0, 0.2844, 0.2859], ["Se", "4a", 0, 0.3576, 0.1072], ["Se", "4a", 0, 0.5528, 0.3684], ["O", "4a", 0, 0.2602, 0.0119], ["O", "4a", 0, 0.4268, 0.2756], ["O", "8b", 0.2289, 0.4317, 0.4084], ["O", "8b", 0.2296, 0.4848, 0.5952]], "relaxed_in": "r²SCAN+rVV10", "starting_structure": "a calculated one from the Materials Cloud three-dimensional crystals database, as copied in the data set Massive Atomic Diversity"}, "values": {"mean_charges_e": {"Bi": 2.05, "H": 0.58, "Se": 2.11, "O": -1.14}, "charges_of_unlike_sites_e": {"O1": -1.14, "O2": -1.1, "O3": -1.15, "O4": -1.15}, "mean_basin_volumes_Å3": {"Bi": 19.1, "H": 3.8, "Se": 15.3, "O": 15.7}}, "ground_state": {"method": "r²SCAN+rVV10", "program": "our DFT code", "energy_above_hull_meV_per_atom": 49, "magnetic_order": "none"}, "notes_on_the_results": {"notes": ["The basins leave out 10% of the cell, where the density is under 0.001 electrons per bohr³.", "The remaining notes are on the crystal's structure and ground state.", "The crystal's relaxation moved far from the starting structure.", "Another structure of this formula, in space group Cc, lies 22 meV per atom below the crystal."]}, "run_times": {"this_property": ["Our DFT code, r²SCAN+rVV10 single point with Bader charges (20 atoms, 144 k-points): 17 s on 16 vCPUs (AMD EPYC)."]}}